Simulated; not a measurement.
{"formula": "LiCaPuF8", "space_group": "C2", "property": "relaxed structure and formation energy", "method": {"name": "r²SCAN+U (U = 1 eV on Pu)", "program": "dft", "known_error": "On 18 oxides and halides of Np and Pu in our tests, each left out of the fit of its elements' energies, it missed measured formation enthalpies by 0.04 eV per atom on average, but, partly against estimated enthalpies, it put some halides 0.05 to 0.27 too low."}, "notes": ["A learned potential took the relaxation's first steps, and DFT finished it. No distortion of lower symmetry was looked for, except any that an order of spins or orbitals brings, so the crystal may be unstable against one.", "The values with spin–orbit coupling rest on a further run, with no atom moved and the spins started along c. All the others leave it out.", "The hull is built from a list of measured and predicted phases of these elements, in the same method. Most of those were relaxed by a learned potential and then loosely by DFT, which in a few left the potential's cell as it was.", "The energies of the metals with a U, and of O₂, F₂ and Cl₂, each have a shift that is fitted to measured formation enthalpies.", "The density takes Pu's mass number as 244.", "A label such as F1 counts that element's sites, in the structure's order.", "The formation energy is relative to bcc Li, fcc Ca, Pu's fitted energy and F₂'s fitted energy.", "Our list of phases has no other structure of this formula, so none was compared.", "The moments on plutonium are the spins alone, without the orbital moment, which opposes the spin and is usually as large or larger. The real moments on plutonium, and their order, may be quite different, or they may vanish.", "Plutonium has no stable isotope, so this crystal is radioactive.", "The formation energy isn't corrected for spin–orbit coupling.", "In our tests on NpO₂ and PuO₂, the gap in r²SCAN+U was 0.9 to 1.4 eV too narrow (against the measured gaps in McCleskey et al., J. Appl. Phys. 113, 013515, 2013).", "With spin–orbit coupling a gap in r²SCAN+U is usually too narrow, so it needn't be nearer the real one than the gap without.", "r²SCAN+U can choose the wrong magnetic order, or give one to a crystal that really has none."], "caution": "Some of these results are doubtful; see the notes after them.", "values": {"formation_energy_eV_per_atom": -3.541, "energy_above_hull_meV_per_atom": 50, "band_gap_eV": 1.72, "gap_is_direct": false, "least_direct_gap_eV": 1.78, "density_g_per_cm3": 5.14, "volume_Å3_per_atom": 13.01, "magnetic_order": "ferromagnetic", "kind_of_order_is_decided_in_this_method": false, "net_moment_μB_per_formula_unit": 3.0, "band_gap_with_spin_orbit_eV": 1.6, "dimensions_of_bonding": 3, "is_polar": true, "nearest_neighbours_Å": {"Li–F": 1.98, "Pu–F": 2.11, "Ca–F": 2.28}, "neighbours": {"Li": "6 F (2 at 1.98, 2 at 2.03 and 2 at 2.17 Å)", "Ca": "8 F at 2.28 to 2.41 Å", "Pu": "8 F at 2.11 to 2.24 Å", "F1": "1 Pu at 2.11 Å and 1 Ca at 2.31 Å", "F2, F3 and F4": "1 Li at 1.98 to 2.17 Å, 1 Pu at 2.18 to 2.24 Å and 1 Ca at 2.28 to 2.41 Å"}, "shortest_distances_of_other_pairs_Å": {"Li–Pu": 3.42, "Li–Ca": 3.45, "Ca–Pu": 3.72}, "lowest_mixture_of_other_formulas": [{"formula": "LiPuF6", "space_group": "R-3", "share_of_atoms": 0.727, "formation_energy_eV_per_atom": -3.341, "structure_is_from": "OQMD"}, {"formula": "CaF2", "space_group": "Fm-3m", "share_of_atoms": 0.273, "formation_energy_eV_per_atom": -4.259, "structure_is_from": "the Materials Project"}], "energy_above_that_mixture_meV_per_atom": 50}, "structure": {"cell": {"a": 6.713, "b": 10.805, "c": 4.994, "beta": 127.78}, "sites": [["Li", "2a", 0, 0, 0], ["Ca", "2b", 0, 0.7003, 0.5], ["Pu", "2a", 0, 0.4381, 0], ["F", "4c", 0.1291, 0.2894, 0.3442], ["F", "4c", 0.1494, 0.8716, 0.8872], ["F", "4c", 0.2171, 0.5255, 0.5001], ["F", "4c", 0.2168, 0.5961, 0.0029]], "relaxed_in": "r²SCAN+U (U = 1 eV on Pu)", "before_relaxation": {"source": "a calculated one, made by putting other elements into a structure from the Materials Project or the Crystallography Open Database and relaxing it with the learned potential PET-OMat", "space_group": "I-4", "cell": {"a": 5.283, "c": 10.954}, "sites": [["Li", "2a", 0, 0, 0], ["Ca", "2c", 0, 0.5, 0.25], ["Pu", "2b", 0, 0, 0.5], ["F", "8g", 0.1696, 0.2066, 0.6491], ["F", "8g", 0.1834, 0.7251, 0.0786]]}}, "notes_on_the_results": {"notes": ["The lowest orders that were compared lie within 1 meV per magnetic atom of each other, so in this method the crystal would order only below about 10 K, if at all, unless other pairs of spins couple more strongly.", "The crystal's relaxation moved far from the starting structure.", "The crystal's relaxation began in space group I-4 with 11 atoms in the primitive cell, and didn't keep that symmetry.", "Through its 6 F, Li shares edges with 2 Ca and 2 Pu, and corners with 2 Ca and 2 Pu. Through its 8 F, Ca shares edges with 2 Li and 4 Pu, and corners with 2 Li. Through its 8 F, Pu shares edges with 2 Li and 4 Ca, and corners with 2 Li.", "The magnetic order is undecided, since the lowest states are too close to rank with confidence.", "The gap depends on the order: in r²SCAN+U and on the same k-points, another state, with opposed spins and no net moment, has a gap that is 0.07 eV wider.", "Occupations of the f shells' natural orbitals, out of 1 for each spin, with U = 1 eV on Pu: Pu, majority 0.98 × 3, 0.25, 0.19, 0.18, 0.12 and minority 0.17, 0.14, 0.12, 0.10, 0.08, 0.07, 0.06. These 5f orbitals are found without spin–orbit coupling, which would mix them, so the real states are combinations of them.", "The electrons with a U may settle in several states, and this is the lowest that a search found in this cell. The orbitals with a U have less symmetry than the starting structure, and the atoms were free to follow. An order of f orbitals can distort a crystal far more here than it really does.", "The band gap is indirect, from Γ to the zone-boundary point k = (1, 0, −0.5). Both edges of the gap belong to the majority spin. The least direct gap within one spin lies at a point near k = (0.33, 0, −0.06). Here k is in the reciprocal axes of the conventional cell."]}, "run_times": {"relaxation_and_ground_state": ["The learned potential PET-OMat, first guess at the structure, which DFT may not use (11 atoms): 9 s on 4 vCPUs (AMD EPYC).", "r²SCAN+U single point, 18 runs: from 24 s (11 atoms, 45 k-points, light settings) to 2.4 min (22 atoms, 3×3×3 k-mesh, spin-polarised, light settings) on 4 vCPUs (Intel Xeon), summing to 22 min.", "r²SCAN+U single point, 9 runs (spin-polarised): from 15 s (11 atoms, 128 k-points, light settings) to 2.1 min (22 atoms, 144 k-points) on 16 vCPUs, summing to 8.0 min.", "r²SCAN+U search for the lowest filling of the orbitals, 3 runs (11 atoms, spin-polarised, light settings): from 38 s (3×3×3 k-mesh) to 3.5 min (16 k-points) on 4 vCPUs (Intel Xeon), summing to 5.7 min.", "r²SCAN+U relaxation, 5 runs (spin-polarised): from 44 s (11 atoms, 75 k-points, 2 steps) to 10 min (22 atoms, 36 k-points, 20 steps) on 16 vCPUs (Intel Xeon), summing to 18 min.", "r²SCAN+U single point with band energies, 2 runs (11 atoms, 288 k-points, spin-polarised): 28 s (bands at 39 k-points) and 66 s (bands at 129 k-points) on 16 vCPUs (Intel Xeon).", "r²SCAN+U single point with band energies (11 atoms, 45 k-points, bands at 18 k-points, spin-polarised): 58 s on 4 vCPUs (Intel Xeon).", "r²SCAN+U+SOC single point with band energies, 2 runs (11 atoms, 45 k-points): 1.8 min (bands at 18 k-points) and 5.0 min (with a search for the band edges over many further k-points) on 16 vCPUs (Intel Xeon).", "Together these used 11 vCPU-hours."]}}